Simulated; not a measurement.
{"formula": "Ba3CaSi2", "space_group": "Ibam", "property": "surface energy and band edges", "of": {"face": "(0 1 1)", "termination": "Si, with Ba at 0.49 Å beneath it as cut"}, "method": {"name": "r²SCAN on a slab, with HSE06 for the band edges that are marked so", "program": "dft", "known_error": "In our tests on ten faces, ionisation energies were on average 0.4 eV off in HSE06 and 0.8 in r²SCAN, and up to 1.1 and 1.7 too low (MgO), and seven faces' affinities 0.3 and 0.4 eV off on average, and up to 0.9 and 1.2; the surface energy is untested."}, "notes": ["The slab is bare and stoichiometric. A learned potential (PET-OMat) chose its cut and starting positions, from which r²SCAN relaxed it, with its middle held. A reconstruction may have been missed."], "caution": "The crystal's structure or ground state is in some doubt; see the notes after the results.", "values": {"surface_energy_J_per_m2": 0.55, "ionisation_energy_eV": 2.75, "electron_affinity_eV": 2.6, "ionisation_energy_hse06_eV": 2.87, "electron_affinity_hse06_eV": 2.54, "gap_at_face_eV": 0.15, "tensile_surface_stress_averaged_over_directions_N_per_m": 0.2, "outer_atoms_move_out_from_slab_middle_A": {"Si": -0.48}}, "structure": {"cell": {"a": 7.693, "b": 16.066, "c": 7.276}, "sites": [["Ba", "4a", 0, 0, 0.25], ["Ba", "8j", 0.204, 0.313, 0], ["Ca", "4b", 0.5, 0, 0.25], ["Si", "8j", 0.2225, 0.6131, 0]], "relaxed_in": "r²SCAN", "starting_structure": "a calculated one from the Alexandria database", "slab": {"atoms": 36, "thickness_A": 19.9, "surface_cell": {"a": 7.69, "b": 9.62, "gamma": 113.6}}}, "ground_state": {"method": "r²SCAN", "program": "dft", "energy_above_hull_meV_per_atom": 44, "magnetic_order": "none"}, "notes_on_the_results": {"notes": ["The cut breaks 2.9 Ba–Si (3.34 Å) and 2.9 Ca–Si (3.09 Å) bonds per nm², besides 7.4 Ba–Ba (3.64 to 4.22 Å), 5.9 Ba–Si (3.83 Å), 2.9 Ba–Ca (3.85 Å) and 1.5 Ca–Ca (3.64 Å) contacts, for the two new faces together.", "The remaining notes are on the crystal's structure and ground state.", "In r²SCAN, a gap as narrow as this crystal's is often half the real one, or less."]}, "run_times": {"this_property": ["The learned potential PET-OMat, first guess at the structure, which DFT may not use (12 atoms): 7 s on 4 vCPUs (Intel Xeon).", "The learned potential PET-OMat, screening and relaxations of candidate slabs, 4 runs (at most 128 atoms): from 35 s (1 face) to 6.2 min (12 faces) on 16 vCPUs (AMD EPYC), summing to 9.5 min.", "r²SCAN relaxation in a fixed cell, 8 runs (cell with vacuum): from 22 s (24 atoms, 12 k-points, 4 steps) to 67 s (36 atoms, 16 k-points, 6 steps) on 16 vCPUs, summing to 5.7 min.", "r²SCAN single point, 7 runs: from 11 s (12 atoms, 80 k-points) to 92 s (24 atoms, 16 k-points, cell with vacuum) on 4 vCPUs, summing to 4.3 min.", "r²SCAN single point, 10 runs (cell with vacuum): from 6 s (24 atoms, 6 k-points) to 43 s (36 atoms, 12 k-points) on 16 vCPUs, summing to 3.5 min.", "r²SCAN single point with band energies, 4 runs (36 atoms, cell with vacuum): from 42 s (16 k-points, bands at 16 k-points) to 1.7 min (16 k-points, bands at 15 k-points) on 16 vCPUs, summing to 4.2 min.", "r²SCAN single point with band energies, 2 runs (12 atoms, bands at 1 k-point): 11 s (32 k-points) and 20 s (48 k-points) on 4 vCPUs (Intel Xeon).", "HSE06 single point with band energies (12 atoms, 32 k-points, bands at 1 k-point): 25 s on 16 vCPUs (Intel Xeon).", "HSE06 single point with band energies, 2 runs (12 atoms, 32 k-points, bands at 4 k-points): 34 to 35 s each on 16 vCPUs (AMD EPYC).", "HSE06 single point, 4 runs (24 atoms, cell with vacuum): from 41 s (9 k-points) to 2.1 min (6 k-points) on 16 vCPUs, summing to 5.5 min.", "Together these used 8.3 vCPU-hours.", "These runs were for 4 cuts of its faces together."]}}